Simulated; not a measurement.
{"formula": "Li3Tl(NO3)4", "space_group": "R32", "property": "relaxed structure and formation energy", "method": {"name": "r²SCAN", "program": "dft", "known_error": "On oxides and halides in our tests, it missed measured formation enthalpies by 0.07 eV per atom and volumes by 1% on average. Its competing phases and elements may have used any of our builds. Put on one zero, their energies agreed within 0.13 meV per atom in nine of ten, but about one magnetic run in fifty ended in another state."}, "notes": ["A learned potential took the relaxation's first steps, and DFT finished it. No distortion of lower symmetry was looked for, except any that an order of spins or orbitals brings, so the crystal may be unstable against one.", "The values with spin–orbit coupling rest on a further run, with no atom moved. All the others leave it out.", "The hull is built from a list of measured and predicted phases of these elements, in the same method. Most of those were relaxed by a learned potential and then loosely by DFT, which in a few left the potential's cell as it was.", "Without spin–orbit coupling, which lowers free atoms of Tl, Pb, Bi and Po, the cohesive energy is too high.", "A label such as N1 counts that element's sites, in the structure's order.", "The formation energy is relative to bcc Li, hcp Tl, N₂ molecules and O₂ molecules.", "Our list of phases has no other structure of this formula, so none was compared.", "The gap in r²SCAN is typically 20 to 30% too narrow, by our tests."], "values": {"formation_energy_eV_per_atom": -0.881, "energy_above_hull_meV_per_atom": 38, "cohesive_energy_eV_per_atom": 3.88, "band_gap_eV": 3.42, "gap_is_direct": false, "least_direct_gap_eV": 3.5, "density_g_per_cm3": 3.43, "volume_Å3_per_atom": 11.45, "magnetic_order": "none", "formation_energy_with_spin_orbit_eV_per_atom": -0.872, "band_gap_with_spin_orbit_eV": 3.37, "least_direct_gap_with_spin_orbit_eV": 3.46, "dimensions_of_bonding": 3, "is_polar": false, "nearest_neighbours_Å": {"N–O": 1.25, "Li–O": 2.04, "Tl–O": 2.68}, "neighbours": {"Li": "6 O (2 at 2.04, 2 at 2.23 and 2 at 2.26 Å) [LiO₆ octahedron, uneven bonds, angles 77 to 99°]", "Tl": "6 O at 2.68 Å [TlO₆ trigonal prism]", "N1 and N2": "3 O at 1.25 to 1.26 Å", "O1 and O2": "1 N at 1.25 to 1.26 Å and 2 Li at 2.23 to 2.26 Å", "O3": "1 N at 1.25 Å, 1 Li at 2.04 Å and 1 Tl at 2.68 Å"}, "shortest_distances_of_other_pairs_Å": {"Li–Li": 3.52, "Li–Tl": 3.97}, "lowest_mixture_of_other_formulas": [{"formula": "LiNO3", "space_group": "R-3c", "share_of_atoms": 0.75, "formation_energy_eV_per_atom": -1.028, "structure_is_from": "the Materials Project"}, {"formula": "TlNO3", "space_group": "Pnma", "share_of_atoms": 0.25, "formation_energy_eV_per_atom": -0.594, "structure_is_from": "the Materials Project"}], "energy_above_that_mixture_meV_per_atom": 38}, "structure": {"cell": {"a": 9.782, "c": 8.291}, "sites": [["Li", "9d", 0.538, 0, 0], ["Tl", "3a", 0, 0, 0], ["N", "3b", 0, 0, 0.5], ["N", "9e", 0.4577, 0, 0.5], ["O", "9e", 0.5866, 0, 0.5], ["O", "9e", 0.8718, 0, 0.5], ["O", "18f", 0.0004, 0.2113, 0.7937]], "relaxed_in": "r²SCAN", "before_relaxation": {"source": "a calculated one from the Alexandria database", "space_group": "R32", "cell": {"a": 9.947, "c": 8.522}, "sites": [["Li", "9d", 0.5355, 0, 0], ["Tl", "3a", 0, 0, 0], ["N", "3b", 0, 0, 0.5], ["N", "9e", 0.4593, 0, 0.5], ["O", "9e", 0.5875, 0, 0.5], ["O", "9e", 0.8723, 0, 0.5], ["O", "18f", 0.0023, 0.2115, 0.7951]]}}, "notes_on_the_results": {"notes": ["Through its 6 O, Li shares edges with 2 Li, and corners with 2 Tl and 6 N. Through its 6 O, Tl shares corners with 6 Li and 6 N. Through its 3 O, N1 shares corners with 6 Li. Through its 3 O, N2 shares corners with 4 Li and 2 Tl.", "No moments survive from a start with parallel spins.", "The band gap is indirect, from the zone-boundary point k = (0, 1, 0.5) to the zone-boundary point k = (0.5, 0.5, 0). The least direct gap lies at the zone-boundary point k = (0, 1, 0.5). Here k is in the reciprocal axes of the conventional cell."]}, "run_times": {"relaxation_and_ground_state": ["The learned potential PET-MAD, first guess at the structure, which DFT may not use (20 atoms): 12 s on 4 vCPUs (Intel Xeon).", "r²SCAN single point, 2 runs (20 atoms): 9 s (28 k-points) and 24 s (54 k-points, spin-polarised) on 4 vCPUs (Intel Xeon).", "r²SCAN relaxation (20 atoms, 54 k-points, 7 steps): 35 s on 4 vCPUs (Intel Xeon).", "r²SCAN relaxation (20 atoms, 176 k-points, 2 steps): 10 s on 16 vCPUs (Intel Xeon).", "r²SCAN single point with band energies, 2 runs (20 atoms, 54 k-points): 11 s (bands at 57 k-points) and 13 s (bands at 50 k-points) on 16 vCPUs (Intel Xeon).", "r²SCAN+SOC single point with band energies (20 atoms, 28 k-points, bands at 11 k-points): 11 s on 16 vCPUs (Intel Xeon).", "Together these used 17 vCPU-minutes."]}}